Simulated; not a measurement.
{"formula": "Ca2FeTa2O8", "space_group": "C2/c", "property": "band gap and magnetic moments under pressure", "method": {"name": "r²SCAN+U (U = 2.5 eV on Fe), from cells of slightly less and more volume with the shape and atoms relaxed, at 0 K", "program": "dft", "known_error": "In our tests of r²SCAN on nine mostly stiff crystals without moments, the gap's dE/d ln V was on average 1.0 eV from the measured one and its dE/dP 7 meV per GPa, though a soft crystal's error per GPa can be many times that, and those tests say nothing of a magnet's slopes."}, "notes": ["The slopes leave out spin–orbit coupling, which can change them.", "The remaining notes are on the crystal's structure and ground state.", "In our tests on oxides, the gap in r²SCAN with a U missed measured ones by 0.5 eV on average, and was about as often too wide as too narrow.", "r²SCAN+U can choose the wrong magnetic order, or give one to a crystal that really has none."], "caution": "Some of these results are doubtful; see the notes after them.", "structure": {"cell": {"a": 18.785, "b": 6.399, "c": 5.393, "beta": 92.19}, "sites": [["Ca", "8f", 0.2086, 0.1717, 0.2443], ["Fe", "4e", 0, 0.1407, 0.25], ["Ta", "8f", 0.1126, 0.3538, 0.7467], ["O", "8f", 0.0576, 0.1523, 0.5754], ["O", "8f", 0.0707, 0.3801, 0.0783], ["O", "8f", 0.1827, 0.439, 0.4894], ["O", "8f", 0.1852, 0.1565, 0.8376]], "relaxed_in": "r²SCAN+U (U = 2.5 eV on Fe)", "starting_structure": "a calculated one from the Materials Project"}, "values": {"gap_slope_with_pressure_meV_per_GPa": null, "gap_slope_with_log_volume_eV": null, "least_direct_gap_slope_with_log_volume_eV": 2.84, "log_moment_slope_with_log_volume": -0.01, "hydrostatic_bulk_modulus_GPa": 99.2}, "ground_state": {"method": "r²SCAN+U", "program": "dft", "energy_above_hull_meV_per_atom": 95, "band_gap_eV": 2.81, "band_gap_with_spin_orbit_eV": 2.8, "magnetic_order": "ferromagnetic", "kind_of_order_is_decided_in_this_method": false}, "notes_on_the_results": {"notes": ["With 2% less and more volume (steps of 0.02 in ln V), and the shape and atoms relaxed, in the same magnetic order, the pressure changes by +2.23 and −1.74 GPa, which is a bulk modulus of 99.2 GPa. Each 1% of volume changes a by 0.50%, b by 0.37% and c by 0.14%, and the angles too.", "The r²SCAN+U gap changes by −96 meV when squeezed and by +57 meV when stretched. Those make no single slope, as the bottom of the conduction bands moves to another k-point when squeezed. The squeezed side alone gives a dE/d ln V of 4.81 eV and the stretched side 2.83, and neither counts as a result.", "The least direct gap changes by −57 meV when squeezed and by +57 meV when stretched, so its dE/d ln V is 2.84 eV and its dE/dP is −28.6 meV per GPa.", "The integral of the spin density's size, which is 0.31 μB per atom, changes by +0.03% when squeezed and by −0.02% when stretched, so d ln m/d ln V is −0.01. The net moment doesn't change.", "The remaining notes are on the crystal's structure and ground state.", "The lowest calculated mixture of competing phases rests on the fitted energy of Fe, with which that metal's compounds are usually off by 0.1 eV for each of its atoms, and seldom by over 0.3. Alloys and other metal-rich compounds of Fe are left out in r²SCAN+U, and one of them might lower the mixture.", "The magnetic order is undecided, since the lowest states are too close to rank with confidence.", "The gap depends on the order: in r²SCAN+U and on the same k-points, another state, with opposed spins and no net moment, has a gap that is 0.10 eV wider."]}, "run_times": {"this_property": ["r²SCAN+U relaxation in a fixed cell, 9 runs (26 atoms, 120 k-points, spin-polarised): from 58 s (3 steps) to 2.0 min (7 steps) on 16 vCPUs (AMD EPYC), summing to 15 min.", "r²SCAN+U single point with band energies, 3 runs (26 atoms, 120 k-points, bands at 49 k-points, spin-polarised): 36 to 37 s each on 16 vCPUs (AMD EPYC), summing to 1.8 min.", "Together these used 4.4 vCPU-hours."]}}